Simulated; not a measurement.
{"material": "an amorphous solid of 3.9% Ag, 33.6% Sb, 62.5% Te by atoms", "nominal_atomic_percent": {"Ag": 3.9, "Sb": 33.6, "Te": 62.5}, "how_its_cells_were_made": "The learned potential PET-MAD-S 1.6 cooled 6 melts of about 101 atoms (starting temperature 900 to 1100 K) at 7.4 to 8.5 K/ps, under 1 GPa and with its pressure corrected to DFT's, to 45% of their starting temperature, and then to 300 K in a few ps. VASP, in r²SCAN+rVV10 without spin, then relaxed each glass's atoms and volume at 0 K. The melts were cooled under a load, which was chosen to bring six trial glasses near their measured densities. So fast a quench leaves more disorder than a real glass has, and the composition may really crystallise or unmix.", "cells": 6, "density": {"method": "The volume that VASP's r²SCAN+rVV10 gave after the learned potential's quench.", "known_error": "It was about 4% under the measured density in 32 chalcogenide glasses and films.", "g_per_cm3": 5.89}, "thermal_conductivity": {"method": "Calculated by the harmonic theory of Allen and Feldman, in r²SCAN+rVV10 without spin, by our plane-wave PAW DFT code. That relaxed each cell's atoms again at its volume, to 0.003 eV/Å, and found its force constants by perturbation theory, at 420 eV and Γ. They were interpolated to 4×4×4 wavevectors, with the long-ranged forces of the Born charges. Those forces are left out in cells 1 and 6, where the filled and empty levels at that k-point, which may be a defect's, lie within 0.5 eV, and the levels there are smeared by 0.05 eV. A mode's diffusivity sums its couplings to the others by the heat flux, and we gave that sum's delta function a Gaussian's standard deviation of 0.25 to 0.26 meV, which is four spacings of the lower half of the modes. The modes have Bose–Einstein statistics, and the structure is frozen at every temperature. Anharmonicity, the long free paths of sound waves, any electrons' heat and a film's interfaces are left out.", "known_error": "It usually reads low, and it failed its check on changes. For about 35 chalcogenide glasses and films at room temperature, it gave a median of about 0.75 of the measured value, and 0.6 to 1.15 for eight in ten. Most bulk selenides read about 0.7, as did Ge₂Sb₂Te₅, the best-measured film, while one laboratory's films and two Te-rich glasses mostly read high. It followed the changes among bulk Ge–Ga–Se glasses, but among like tellurides it did worse than assuming none. Other temperatures are unchecked, and many such glasses soften or crystallise below 600 K.", "numerical_tests": "In tests on about ten chalcogenide cells, another k-point moved the value at 300 K by up to 4%, and the recommended 500 eV by about 1% at most. Leaving out the Born charges' forces lowered it by 2 to 6%. VASP's force constants, with our own sum, gave 7% more in one cell. Twice the atoms moved GeSe₂'s by −1 ± 3%.", "cautions": ["Some of these results are doubtful; see the notes after them."], "at_300_k_w_per_m_k": 0.149, "its_standard_error_over_the_cells": 0.005, "by_cell_at_300_k_w_per_m_k": {"1": 0.128, "2": 0.156, "3": 0.161, "4": 0.137, "5": 0.154, "6": 0.158}, "thermal_diffusivity_at_300_k_mm2_per_s": 0.129, "by_temperature_w_per_m_k": {"100 K": 0.14, "150 K": 0.145, "200 K": 0.147, "250 K": 0.148, "300 K": 0.149, "400 K": 0.15, "500 K": 0.15, "600 K": 0.15}, "notes_on_the_results": {"cautions": ["In cells 2, 3, 5 and 6, some interpolated modes away from Γ are imaginary, and are left out."]}}, "minimum_thermal_conductivity": {"method": "Cahill and Pohl's formula, for comparison, with the speeds of sound from Voigt's averages of VASP's r²SCAN+rVV10 elastic constants. For those a learned potential proposed how the ions follow a strain.", "known_error": "It reads high. For about 35 chalcogenides, the value at 300 K was a median 1.3 times the measured one, and 1.1 to 2.1 for eight in ten. Such cells' Young's moduli average about 14% under the measured ones, so the speeds are probably a little low.", "longitudinal_and_transverse_speeds_km_per_s": [2.14, 1.13], "at_300_k_w_per_m_k": 0.23, "at_high_temperature_w_per_m_k": 0.23}, "thermodynamics": {"method": "Our harmonic sums over the same r²SCAN+rVV10 modes of our DFT code, at constant volume.", "known_error": "They weren't checked against measurements. They leave out anharmonicity, expansion, the glass transition and the configurational entropy.", "heat_capacity_j_per_g_k": {"100 K": 0.17, "150 K": 0.185, "200 K": 0.191, "250 K": 0.194, "300 K": 0.196, "400 K": 0.197, "500 K": 0.198, "600 K": 0.199}, "vibrational_entropy_at_300_k_j_per_k_and_mole_of_atoms": 51.1, "zero_point_energy_mev_per_atom": 16.6}, "vibrations": {"method": "Our sums over the same harmonic r²SCAN+rVV10 modes and Allen–Feldman diffusivities of our DFT code, with the cells pooled. A participation ratio is 1 where all atoms share a mode's energy equally.", "known_error": "They weren't checked against measurements. In four cells of various glasses, VASP's wavenumbers agreed within about 5 cm⁻¹ (root mean square). So small a cell describes the lowest band poorly, and overstates a localised mode's participation ratio.", "columns": ["per cent of the modes", "their mean diffusivity in mm²/s", "per cent of the conductivity at 300 K", "their mean participation ratio at Γ", "per cent of the infrared intensity at Γ, by the Born charges of cells 2, 3, 4 and 5"], "by_wavenumber_per_cm": {"0 to 20": [4.3, 0.45, 15.1, 0.38, 1.5], "20 to 40": [14.2, 0.245, 27.5, 0.5, 6.5], "40 to 60": [17.4, 0.174, 23.7, 0.5, 10.0], "60 to 80": [15.1, 0.126, 14.8, 0.43, 16.4], "80 to 100": [9.5, 0.079, 5.8, 0.27, 14.4], "100 to 120": [7.1, 0.057, 3.2, 0.16, 16.2], "120 to 140": [9.1, 0.051, 3.6, 0.22, 17.3], "140 to 160": [13.1, 0.043, 4.3, 0.24, 12.1], "160 to 180": [9.6, 0.026, 1.9, 0.17, 5.4], "180 to 200": [0.6, 0.004, 0.0, 0.05, 0.2]}}, "dielectric_response": {"method": "Perturbation theory in r²SCAN+rVV10 by our DFT code, on one shifted k-point, with the ions' part from the harmonic modes at Γ. One soft mode can dominate that part in a cell, so these are medians over cells 2, 3, 4 and 5.", "known_error": "These weren't checked against measurements, and defect levels in a quenched cell's gap can inflate them. In 99 chalcogenide cells the electronic constant was a median 6% above that of a method in VASP, and the static one 9%. In cells 2, 3, 4 and 5, the program warned that the k-points may be too few for this response.", "electronic_dielectric_constant": 20.2, "static_dielectric_constant": 52.1, "mean_born_charges_e": {"Ag": 1.04, "Sb": 2.96, "Te": -1.66}}, "run_times": ["r²SCAN+rVV10 relaxation, perturbation theory and Allen–Feldman sums in our DFT code, 2 runs (101 atoms): 5,479 to 5,652 s each on 16 vCPUs (AMD EPYC).", "r²SCAN+rVV10 relaxation, perturbation theory with a field and Allen–Feldman sums in our DFT code, 4 runs (101 to 102 atoms): 4,909 to 5,641 s each on 16 vCPUs (AMD EPYC)."]}